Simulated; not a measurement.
{"formula": "Cs3BAs2", "space_group": "C2/c", "property": "lattice thermal conductivity", "of": {"temperature_K": 600}, "method": {"name": "the phonons' Boltzmann equation with three-phonon, four-phonon and isotope scattering, and wave-like tunnelling between branches, on forces from r²SCAN+rVV10", "program": "The DFT code, phono3py 4.13 and FourPhonon 1.3, with our own scripts for the force constants", "known_error": "In our tests near 300 K, some in PBEsol, crystals that were too anharmonic for this method or had imaginary modes came out at 0.3 to 4 times the measured value."}, "notes": ["The crystal is taken as perfectly ordered, and any mixing of its elements on one kind of site, as in a solid solution, would usually lower the conductivity, and greatly if their masses differ widely.", "An element's sites are numbered in the order in which the structure lists them.", "Wavevectors q are in the reciprocal axes of the conventional cell.", "The remaining notes are on the crystal's structure and ground state.", "The gap in r²SCAN+rVV10 is typically 20 to 30% too narrow, by our tests."], "caution": "Some of these results are doubtful; see the notes after them.", "values": {"conductivity_W_per_m_K": null}, "structure": {"cell": {"a": 9.971, "b": 9.782, "c": 10.051, "beta": 110.31}, "sites": [["Cs", "4e", 0, 0.1546, 0.25], ["Cs", "8f", 0.2035, 0.4476, 0.9826], ["B", "4e", 0, 0.787, 0.25], ["As", "8f", 0.122, 0.2152, 0.645]], "relaxed_in": "r²SCAN+rVV10", "starting_structure": "a calculated one from the Materials Project"}, "ground_state": {"method": "r²SCAN+rVV10", "program": "dft", "energy_above_hull_meV_per_atom": 0, "magnetic_order": "none"}, "notes_on_the_results": {"notes": ["The conductivity isn't settled, since in displacements as large as thermal motion's at 600 K the cubic forces are 33.6% of the harmonic ones, and we trust force constants of the lattice at rest only up to 30%. The fitted force constants give no imaginary phonon.", "The calculation gives its phonons a mean width of 14.8% of their frequencies, which is too wide for the method, whose limit is 8%. That width may be the method's error, since the crystal has stiff bonds, with phonons up to 1023 cm⁻¹, and where such bonds swing, as in a molecular ion, this method can overstate four-phonon scattering. Without four-phonon scattering, whose calculated rates are unsure once they are so high, the mean width would be 7.2%. The solution itself came to 0.26 W/(m K), as a mean over directions. That and the figures below may be far off, and count as no values. In our tests, crystals that were too anharmonic mostly came out at 0.4 to 0.9 times their measured conductivities, but CuI at 4 times. The force constants were fitted to the forces in 118 randomly displaced supercells, with Born charges found by perturbation theory with r²SCAN.", "By direction, the solution came to 0.30 W/(m K) along a, 0.21 along b and 0.28 along c, and its principal values are 0.21, 0.26 and 0.31. The lowest lies along b.", "The heat capacity is 1.05 MJ/(m³ K). In displacements as large as classical thermal motion's, the cubic forces are 34% of the harmonic ones. The strongest bonds set that figure, which says little of a loosely held atom. Over all the modes, most of which carry little heat, the phonons' widths are on average 14.8% of their frequencies, and would be 7.2% without four-phonon scattering. Four-phonon collisions make 26% of the scattering of those that carry the heat.", "Half of the heat is carried by phonons below 19 cm⁻¹, and nine tenths below 55, in a spectrum that reaches 1023 and whose widest gap runs from 347 to 997. Half is carried by free paths of over 5.2 nm, in modes that hold 0.68% of the heat capacity. Half is carried by phonons that are faster than 1.3 km/s, and half by those that live longer than 3.6 ps. These medians follow whichever modes still carry the heat, so more scattering can raise them.", "By frequency, in steps of 10 cm⁻¹ from zero, the shares of the heat are 16, 37, 20, 8, 6, 4, 2 and 2%, with 5% above 80. By branch, counted from the lowest at each wavevector, the first 6 carry 21, 28, 26, 3, 2 and 1%, and the other 30 together 19%.", "These are the 8 modes with the largest shares of the heat on this mesh of 686 wavevectors, each with its number of equivalent wavevectors, its frequency, speed and lifetime, and their joint share: branch 3 at q = (0, 1/7, 0), ×2, 11 cm⁻¹, 2.3 km/s, 15 ps, 2.9%; branch 1 at q = (0, 0, 1/7), ×2, 7 cm⁻¹, 1.5 km/s, 35 ps, 2.8%; branch 3 at q = (1/7, 0, −1/7), ×2, 16 cm⁻¹, 2.6 km/s, 11 ps, 2.8%; branch 2 at q = (1/7, 0, 0), ×2, 8 cm⁻¹, 1.6 km/s, 28 ps, 2.4%; branch 3 at q = (0, 0, 1/7), ×2, 13 cm⁻¹, 2.5 km/s, 9.8 ps, 2.2%; branch 3 at q = (0, 1/7, 1/7), ×4, 18 cm⁻¹, 2.5 km/s, 5.8 ps, 2.1%; branch 3 at q = (1/7, 0, 0), ×2, 12 cm⁻¹, 2.4 km/s, 10 ps, 2.1%; branch 3 at q = (1/7, 1/7, 0), ×4, 17 cm⁻¹, 2.4 km/s, 6.0 ps, 2.1%. The modes nearest Γ also stand for the longer waves that the mesh misses, so their shares, and those of the lowest frequencies, depend on the mesh. The four-phonon rates are sampled at random, so the lifetime and share of a mode that is scattered mostly that way can be far off.", "It would be 20% higher without four-phonon scattering, the same with one isotope of each element, and the same by relaxation times, which treat every collision as resisting the flow. Tunnelling between modes gives 48% of it, or 0.13 W/(m K), which is left out of the shares of the heat above. Our own correction for the longest sound waves, which phono3py's mesh samples poorly, gives 8% of the conductivity. In grains of 100 nm, whose walls scatter every phonon, it is 0.24 W/(m K), or 92% as much. That includes 0.13 W/(m K) of tunnelling, which was calculated again with the walls' scattering added to the modes' widths. Of the heat in those grains, tunnelling aside, half is carried below 21 cm⁻¹ and nine tenths below 60, and the lowest three branches carry 72%. With tunnelling, the conductivity within such a grain is 0.29 W/(m K) along a, 0.20 along b and 0.27 along c. Tunnelling isn't calculated again for the mean values without four-phonon scattering and with one isotope of each element, but is held at 0.13 W/(m K).", "By the fitted force constants, the lowest optical mode at Γ is 36 cm⁻¹, with 85% of its kinetic energy on Cs (51% on Cs2 and 34% on Cs1) and 14% on As; and the lowest mode of the waves that double the cell, at q = (0, 0, 1/2), is 21 cm⁻¹, with 71% of its kinetic energy on Cs (42% on Cs2 and 28% on Cs1) and 28% on As. Under 40 cm⁻¹ the fit can be off by tens of cm⁻¹, and can hide a weak instability. A mode can be low because its atoms are heavy, so these shares needn't show which atom is held most loosely.", "At 600 K its phonons are strongly damped. Heat then also shifts their frequencies, which is left out, and can change the value by a third or more. The widths and the four-phonon share may be too high, and the conductivity too low, since the crystal has stiff bonds, with phonons up to 1023 cm⁻¹, and where such bonds swing, as in a molecular ion, this method can overstate four-phonon scattering.", "A separate calculation of its harmonic spectrum, by frozen waves, found no imaginary mode at its own wavevectors."]}, "run_times": {"this_property": ["Drawing of randomly displaced supercells: 1 s on 4 vCPUs (Intel Xeon).", "r²SCAN+rVV10 single point, 122 runs: from 7 s (36 atoms, 4 k-points) to 34 s (60 atoms, 2×2×2 k-mesh) on 16 vCPUs (AMD EPYC), summing to 33 min.", "r²SCAN DFPT permittivity and Born charges with their ground state (12 atoms, 36 k-points, further k-points of its own for the field's response): 29 s on 16 vCPUs (AMD EPYC).", "phono3py and FourPhonon, phonon Boltzmann transport with three-phonon scattering and randomly sampled four-phonon processes, after a fit of force constants to given forces (12 atoms, 686 three-phonon q-points): 5.7 min on 16 vCPUs (AMD EPYC).", "Together these used 10 vCPU-hours."]}}